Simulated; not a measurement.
{"formula": "Rb2Np3IrO12", "space_group": "P1", "property": "Mössbauer parameters", "of": {"nucleus": "237Np"}, "method": {"name": "r²SCAN", "program": "dft", "known_error": "In our tests its isomer shifts missed 6 measured ones by 6 mm/s on average, of a range of 92."}, "notes": ["The parameters are for atoms at rest. They are calculated with harder PAW data than usual. Velocities are for the γ ray of 59.54 keV. They are calculated without the U, on the structure and in the magnetic order that r²SCAN+U gave. The coupling is eQVzz, for the ground level's tabulated quadrupole moment Q of +3886 mb (Stone, IAEA, INDC(NDS)-0833, 2021). A site's number counts its element's sites in the structure's order.", "The isomer shift is against NpAl₂, from the density at the nucleus by a straight line that is fitted to the measured shifts of 6 sites. So few sites, of which only one is in a metal, make the known error itself unsure. The one of Np(VI) was missed by 16 mm/s when it was left out of the fit. We haven't compared this nucleus's calculated couplings with measured ones.", "Spin–orbit coupling is left out, which can move the gradients at and beside Np and Ir. In our tests it moved some heavy elements' by next to nothing, and Bi's in Bi₂Se₃ by over half.", "The gradients are those of the magnetic state, whose order, uneven filling of the orbitals or slight distortion can give a site a gradient or an asymmetry that the structure's symmetry forbids.", "The remaining notes are on the crystal's structure and ground state.", "The ground state's moments on neptunium are the spins alone, without the orbital moments that spin–orbit coupling brings. The real moments on neptunium, and their order, may be quite different, or they may vanish.", "The magnetic orders were compared without spin–orbit coupling, which is strong on Ir, and can change which is lowest.", "r²SCAN+U can choose the wrong magnetic order, or give one to a crystal that really has none."], "caution": "The crystal's structure or ground state is in some doubt; see the notes after the results.", "structure": {"cell": {"a": 7.487, "b": 7.491, "c": 7.512, "alpha": 62.93, "beta": 63.03, "gamma": 63.28}, "sites": [["Rb", "1a", 0, 0, 0], ["Rb", "1a", 0.2835, 0.2468, 0.2708], ["Np", "1a", 0.0598, 0.6576, 0.6684], ["Np", "1a", 0.5614, 0.1594, 0.6684], ["Np", "1a", 0.5617, 0.6592, 0.169], ["Ir", "1a", 0.5593, 0.66, 0.669], ["O", "1a", 0.2196, 0.3556, 0.7327], ["O", "1a", 0.2574, 0.7162, 0.7343], ["O", "1a", 0.2588, 0.7185, 0.3255], ["O", "1a", 0.487, 0.966, 0.6219], ["O", "1a", 0.4971, 0.9951, 0.977], ["O", "1a", 0.5083, 0.5885, 0.9671], ["O", "1a", 0.6052, 0.7372, 0.3718], ["O", "1a", 0.6144, 0.3243, 0.362], ["O", "1a", 0.6258, 0.3545, 0.7208], ["O", "1a", 0.8601, 0.6024, 0.6048], ["O", "1a", 0.8627, 0.6037, 0.01], ["O", "1a", 0.901, 0.9584, 0.6078]], "relaxed_in": "r²SCAN+U (U = 1 eV on Np)", "starting_structure": "a calculated one from the Alexandria database"}, "values": {"sites": {"Np1": {"isomer_shift_mm_per_s": -56, "quadrupole_coupling_mm_per_s": null}, "Np2": {"isomer_shift_mm_per_s": -57, "quadrupole_coupling_mm_per_s": null}, "Np3": {"isomer_shift_mm_per_s": -57, "quadrupole_coupling_mm_per_s": null}}, "mean_isomer_shift_mm_per_s": -57}, "ground_state": {"method": "r²SCAN+U", "program": "dft", "energy_above_hull_meV_per_atom": 63, "magnetic_order": "ferrimagnetic", "kind_of_order_is_decided_in_this_method": false}, "notes_on_the_results": {"notes": ["At Np1 the calculation gives a quadrupole coupling eQVzz of +33.86 mm/s, from Vzz = +17.3 at 24° to its shortest bond (to O) and η = 0.47, with Vzz in 10²¹ V/m².", "At Np2 the calculation gives a quadrupole coupling eQVzz of −16.27 mm/s, from Vzz = −8.32 at 76° to its shortest bond (to O) and η = 0.67, with Vzz in 10²¹ V/m².", "At Np3 the calculation gives a quadrupole coupling eQVzz of +52.99 mm/s, from Vzz = +27.1 towards a neighbouring O and η = 0.24, with Vzz in 10²¹ V/m².", "No quadrupole coupling is given as a value, since the f shell may be partly filled, and this calculation can't be relied on for which of its orbitals are filled.", "No hyperfine field is given, since at Np it usually comes mostly from the 5f electrons' orbital moment, which needs spin–orbit coupling.", "The remaining notes are on the crystal's structure and ground state.", "The crystal's relaxation began in space group R-3m with 18 atoms in the primitive cell, and didn't keep that symmetry.", "The magnetic order is undecided, since the lowest states are too close to rank with confidence.", "Against the structure on which the magnetic orders were first compared, the lowest one's relaxation shifts atoms by up to 0.54 Å.", "The electrons with a U may settle in several states, and this is the lowest that a search found in this cell.", "The crystal has moments on Ir, which has no U, and in our tests on such compounds so narrow a gap in r²SCAN+U was typically a seventh of HSE06's."]}, "run_times": {"this_property": ["r²SCAN single point, 2 runs (36 atoms, spin-polarised): 3.3 min (18 k-points) and 24 min (168 k-points) on 16 vCPUs (Intel Xeon).", "r²SCAN single point with electric field gradients, 2 runs (36 atoms, spin-polarised, 800 eV cutoff): 16 min (108 k-points) and 33 min (168 k-points) on 32 vCPUs (Intel Xeon).", "Together these used 33 vCPU-hours."]}}